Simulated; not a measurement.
{"formula": "C10H13N5OS", "space_group": "C2", "property": "effective masses", "method": {"name": "r²SCAN+rVV10 without spin–orbit coupling or phonons, as the bare bands' conductivity masses, averaged over each edge's carriers at 300 K", "program": "The DFT code and BoltzTraP2 26.3.1"}, "notes": ["A carrier's mass is the harmonic mean over directions.", "The distance to the next band is the least at one k-point, among the states within 0.1 eV of the edge.", "A density-of-states mass gives the effective density of states at 300 K, and can lie under the conductivity mass where a band isn't parabolic.", "Values are capped at 50 mₑ. A heavier mass is only rough, and the interpolation's noise can make it far too light.", "Coordinates of k are in the reciprocal axes of the conventional cell.", "The remaining notes are on the crystal's structure and ground state.", "In a crystal of molecules, the gap in r²SCAN+rVV10 was typically 35 to 45% narrower than by G₀W₀ in our tests."], "values": {"electron_mass_mₑ": 7.5, "electron_masses_by_direction_mₑ": {"along b": 4.3, "at 22° from [10−1]": 7.8, "along [101]": 25}, "electron_density_of_states_mass_mₑ": 8.1, "effective_density_of_conduction_states_at_300_K_per_cm3": 5.8e+20, "conduction_bottom_at": "near k = (0.03, 0.47, −0.46)", "distance_to_the_next_conduction_band_eV": 0.0, "hole_mass_mₑ": 35, "hole_masses_by_direction_mₑ": {"at 3° from a": 22, "along b": 27, "at 3° from the normal to the ab plane": "over 50"}, "hole_density_of_states_mass_mₑ": 11, "effective_density_of_valence_states_at_300_K_per_cm3": 9e+20, "valence_top_at": "zone-boundary point k = (1, 0, −0.5)", "distance_to_the_next_valence_band_eV": 0.0}, "structure": {"cell": {"a": 11.418, "b": 5.812, "c": 16.401, "beta": 95.52}, "sites": [["C", "4c", 0.0429, 0, 0.1878], ["C", "4c", 0.0799, 0.7015, 0.7129], ["C", "4c", 0.0874, 0.782, 0.2104], ["C", "4c", 0.1058, 0.1472, 0.1417], ["C", "4c", 0.1279, 0.5184, 0.6632], ["C", "4c", 0.1244, 0.6699, 0.9592], ["C", "4c", 0.1974, 0.7196, 0.1864], ["C", "4c", 0.2148, 0.0827, 0.1176], ["C", "4c", 0.2393, 0.3669, 0.8595], ["C", "4c", 0.2478, 0.8417, 0.4123], ["H", "4c", 0.0412, 0.057, 0.7941], ["H", "4c", 0.0622, 0.8533, 0.6732], ["H", "4c", 0.0731, 0.5088, 0.2856], ["H", "4c", 0.0558, 0.6287, 0.9103], ["H", "4c", 0.0713, 0.3162, 0.125], ["H", "4c", 0.0972, 0.8165, 0.9939], ["H", "4c", 0.1064, 0.1654, 0.3442], ["H", "4c", 0.1309, 0.0748, 0.5605], ["H", "4c", 0.1488, 0.7515, 0.7607], ["H", "4c", 0.1416, 0.5222, 0.9999], ["H", "4c", 0.1554, 0.3111, 0.8781], ["H", "4c", 0.1934, 0.3035, 0.4127], ["H", "4c", 0.2324, 0.5506, 0.2027], ["O", "4c", 0.2296, 0.7411, 0.9263], ["N", "4c", 0.023, 0.6229, 0.2512], ["N", "4c", 0.0752, 0.3278, 0.6389], ["N", "4c", 0.1532, 0.221, 0.5931], ["N", "4c", 0.1905, 0.2239, 0.3569], ["N", "4c", 0.2356, 0.5338, 0.6339], ["S", "4c", 0.1291, 0.7774, 0.4608]], "relaxed_in": "r²SCAN+rVV10", "starting_structure": "a measured one from the Crystallography Open Database"}, "ground_state": {"method": "r²SCAN+rVV10", "program": "dft", "energy_above_hull_meV_per_atom": 241, "magnetic_order": "none"}, "notes_on_the_results": {"notes": ["Holes, whose edge lies at the zone-boundary point k = (1, 0, −0.5): 22.3 mₑ at 3° from a, 27.1 along b and 220 at 3° from the normal to the ab plane, with a harmonic mean of 34.7. Their density-of-states mass, with all bands and valleys, is 10.8 mₑ. At the edge's own wavevector, the next band lies 0.12 eV lower. Among the states within 0.1 eV of the edge, that vertical distance falls to zero."], "on_the_method": {"known_error": "We have no test on crystals of molecules or on bands as narrow as its electrons' and holes', whose masses depend strongly on the functional, and whose real carriers often hop as small polarons."}}, "run_times": {"this_property": ["r²SCAN+rVV10 single point with band energies, 6 runs (60 atoms, 16 k-points): from 8 s (bands at 1 k-point) to 95 s (bands at 320 k-points) on 16 vCPUs (AMD EPYC), summing to 5.0 min.", "BoltzTraP2, band interpolation and Boltzmann transport (60 atoms, 6 bands, 286 irreducible k-points): 4 s on 4 vCPUs (AMD EPYC).", "Together these used 80 vCPU-minutes."]}}